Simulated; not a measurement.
{"material": "amorphous SiO₂/largely crystalline HfO₂ with an oxide layer of 50% P and 50% W", "family": "dipole layers between amorphous silica and largely crystalline hafnia", "design": {"dopant": "W", "codopant": "P", "share": 50}, "added_cations_1e14_per_cm2": {"P": 3.63, "W": 3.63}, "method": "Learned potentials made this structure. NEP89 quenched the two films, and PET-MAD relaxed them, and then, with every mass set to 25 u, melted the middle of the stack at 5000 K, held it at 3200 K for 4.5 ps, cooled it to 1400 K in 9 ps and then to 100 K, and relaxed it. r²SCAN at 500 eV (PAW, Γ point, dipole correction) then relaxed it for up to 12 steps, towards 0.12 eV/Å. Atoms tagged 0 stayed where the potentials put them, and those tagged 2 moved as one body. The undoped stacks' and crystalline oxides' values were calculated beforehand in the DFT code, with the same PAW files. A threshold shift is the vacuum step of a blank, which is the same stack with a layer of HfO₂, less this stack's. In trials with P alone, no chain of bonds joined the silica to the hafnia in 3 of 16 cells. The shift of such a cell is that of two separate faces with the oxide between them, and not of a bonded gate stack.", "check_against_measurements": "This method missed its check: for six elements, differences between mean shifts were 0.32 V off, where 0.25 was allowed and predicting no change gives 0.44. That supports a large change's direction, and not its size. The other quantities are unchecked. No measured shift was compared for P. No measured shift was compared for W.", "limits": "There is no silicon channel, gate metal or fixed charge, and the layer was put at the interface by hand. The potentials have no explicit long-range electrostatics. PET-MAD's energies favour large dipoles more than r²SCAN's do, so it probably exaggerates differences between layers. The slab's free faces can set its gap. The melt's height is fixed by an assumed volume for each oxide, which the added thickness mostly repeats.", "note": "This is one small glass. Its step scatters from glass to glass by 0.6 to 1.2 V, depending on the layer, so only the mean of many is a prediction. A state's shares are as the DFT code divides it among the atoms, and another division would give other shares.", "zero_of_the_shifts": "The blank only adds HfO₂ to HfO₂, which should shift nothing, yet its vacuum step lies 0.26 ± 0.05 V from that of the stack with no layer, for an unknown cause. So the zero of these shifts is unsure by about that much, and those from the blank were mostly more negative than the measured ones.", "threshold_shift_of_all_cells_V": {"mean": -0.335, "standard_error": 0.097, "cells": 124, "mean_from_the_stack_with_no_layer": -0.058}, "r2SCAN": {"vacuum_step_hafnia_less_silica_eV": -1.763, "slab_gap_eV": 2.793, "highest_filled_state_shares": {"Si": 0.0, "O": 0.94, "Hf": 0.01, "W": 0.0, "P": 0.05}, "lowest_empty_state_shares": {"Si": 0.0, "O": 0.4, "Hf": 0.04, "W": 0.55, "P": 0.01}, "threshold_shift_V": 0.522, "largest_force_left_eV_per_angstrom": 0.083, "dopants": {"P": {"effective_coordination_number": 3.89, "oxygen_bond_angstrom": 1.534, "share_of_its_oxygens_on_Si": 0.13, "share_of_its_oxygens_on_Hf": 0.4}, "W": {"effective_coordination_number": 4.49, "oxygen_bond_angstrom": 1.841, "share_of_its_oxygens_on_Si": 0.0, "share_of_its_oxygens_on_Hf": 0.65}}, "Si_O_Si_bridges": 47, "oxygens_on_one_Si": 2, "O_O_bonds": 0}, "structure_from_the_learned_potentials": {"cell_angstrom": [10.5, 10.5, 31.0], "elements": "Si Si O O O O Si Si O Si Si Si O O Si O O O O O Si Si Si O Si Si O O Si Si O Si O O O O O Si Si O O O O O O O O O O O Si O Si O O O Si O O O Si O O O O O O O O Si Si O O O O O Hf Hf Hf O O O Hf O O O O O Hf O Hf O Hf O O O O Hf O O Hf O Hf Hf Hf O O Hf Hf O Hf O O O O O Hf O O O O O Hf Hf Hf O Hf O Hf O O O O O O Hf O O O O O Hf O Hf O O O O O O W O P W O O O O O O O O O O W P O W O O P O O P", "tags": "111011101000100000101010100111110001000011100110010010100101111001100101112111111212122221212121122212221112112222121112212121122211112222221121111111111111111111111111111111", "positions_angstrom": [[1.588, 0.428, 12.334], [8.076, 1.065, 9.403], [2.078, 5.795, 9.804], [2.651, 1.291, 7.427], [3.832, 8.377, 14.106], [8.204, 9.39, 12.416], [4.227, 8.084, 12.534], [8.625, 1.405, 6.318], [7.517, 6.628, 12.689], [2.862, 2.906, 7.358], [1.826, 6.92, 8.711], [10.411, 3.842, 6.268], [3.742, 6.575, 12.369], [6.499, 3.457, 7.591], [7.624, 4.631, 7.635], [4.256, 3.054, 6.436], [7.015, 5.874, 6.811], [8.949, 10.359, 5.895], [5.779, 8.453, 12.425], [7.37, 8.236, 5.77], [9.116, 0.21, 12.149], [3.783, 0.12, 7.465], [2.685, 4.344, 10.163], [3.461, 9.398, 6.434], [7.288, 8.109, 11.999], [7.291, 8.768, 8.976], [8.755, 1.414, 7.961], [7.916, 4.089, 13.559], [9.067, 3.226, 12.794], [7.687, 3.862, 10.384], [8.599, 9.713, 17.821], [3.974, 5.02, 12.637], [2.096, 7.242, 5.565], [6.136, 8.044, 8.086], [7.091, 1.838, 5.832], [2.667, 4.364, 13.368], [9.135, 4.276, 7.181], [0.604, 6.722, 6.052], [6.324, 7.329, 6.622], [3.176, 3.6, 8.816], [4.031, 0.006, 15.37], [0.12, 10.337, 12.595], [7.263, 2.367, 9.918], [7.843, 4.937, 9.199], [9.776, 2.42, 5.686], [7.45, 7.979, 10.377], [1.64, 8.374, 9.449], [1.421, 3.504, 6.851], [3.222, 7.095, 7.887], [9.056, 3.665, 11.225], [3.409, 7.758, 6.409], [8.639, 8.682, 8.017], [6.877, 5.12, 12.837], [4.869, 7.239, 5.9], [3.566, 8.79, 11.257], [10.0, 7.893, 5.787], [8.78, 8.806, 6.368], [1.958, 0.19, 10.772], [7.026, 10.352, 9.224], [6.607, 4.525, 11.357], [1.488, 3.482, 12.655], [3.003, 4.664, 17.018], [1.477, 3.712, 11.039], [5.224, 0.85, 7.24], [3.758, 9.966, 8.926], [0.026, 3.709, 13.327], [3.977, 4.362, 11.142], [0.204, 5.249, 5.431], [0.657, 6.54, 7.669], [2.721, 9.442, 10.064], [5.748, 2.313, 6.719], [9.12, 0.579, 10.548], [8.801, 1.273, 19.641], [1.408, 6.135, 18.356], [7.852, 2.512, 25.563], [8.666, 2.479, 21.784], [7.321, 5.917, 19.923], [4.653, 4.267, 21.486], [4.881, 7.78, 21.397], [6.17, 0.802, 19.963], [3.56, 2.509, 21.762], [2.602, 6.016, 25.557], [9.965, 7.739, 21.431], [10.294, 2.514, 25.506], [3.532, 7.445, 19.585], [7.854, 6.01, 25.558], [2.595, 9.515, 25.561], [10.247, 7.767, 23.549], [8.998, 7.763, 25.136], [8.729, 5.966, 15.334], [6.411, 9.511, 24.036], [0.739, 2.531, 21.945], [8.999, 0.76, 25.138], [0.807, 4.219, 20.126], [7.525, 4.258, 23.747], [9.932, 7.799, 17.028], [9.276, 9.523, 21.787], [3.746, 0.762, 25.136], [4.998, 0.761, 23.552], [7.527, 0.759, 23.75], [2.049, 2.388, 20.353], [4.998, 7.76, 23.549], [3.746, 7.764, 25.133], [3.748, 4.263, 25.138], [9.84, 0.857, 21.46], [5.994, 9.445, 21.935], [0.732, 5.954, 21.951], [1.162, 6.016, 24.03], [4.658, 3.96, 18.143], [6.172, 6.089, 21.857], [6.412, 6.01, 24.035], [7.526, 7.763, 23.748], [4.998, 4.262, 23.553], [10.249, 0.762, 23.55], [1.192, 2.066, 18.392], [10.294, 6.015, 25.503], [2.008, 5.981, 20.337], [3.323, 4.057, 19.703], [6.641, 2.908, 18.551], [2.276, 7.767, 23.742], [2.277, 0.766, 23.745], [1.096, 0.44, 20.616], [6.411, 2.508, 24.036], [4.873, 0.306, 17.113], [1.159, 9.516, 24.031], [6.132, 2.62, 21.68], [4.75, 0.663, 21.383], [10.29, 9.516, 25.506], [1.162, 2.515, 24.033], [2.6, 2.515, 25.562], [5.682, 4.737, 19.818], [3.175, 7.141, 16.903], [8.782, 6.125, 21.315], [5.376, 4.962, 13.482], [5.036, 9.511, 25.504], [8.999, 4.26, 25.134], [5.042, 2.511, 25.51], [5.044, 6.015, 25.509], [7.847, 9.512, 25.569], [2.276, 4.265, 23.747], [3.547, 5.98, 21.669], [9.825, 4.221, 21.467], [10.248, 4.261, 23.548], [2.362, 9.548, 19.69], [3.542, 9.41, 21.381], [1.825, 9.239, 15.514], [9.256, 8.017, 19.441], [1.229, 2.208, 15.63], [8.234, 4.083, 20.076], [1.257, 7.966, 20.592], [9.631, 5.939, 16.744], [6.856, 0.615, 16.791], [2.184, 5.954, 17.031], [4.764, 7.574, 18.003], [1.049, 5.957, 15.99], [9.223, 1.292, 16.67], [8.749, 1.623, 12.919], [5.733, 8.631, 16.994], [8.463, 9.818, 15.245], [8.39, 5.896, 18.062], [3.778, 9.459, 18.178], [0.587, 9.496, 18.413], [10.049, 4.054, 17.026], [3.408, 0.909, 19.804], [0.199, 2.366, 16.96], [9.79, 8.766, 18.223], [6.001, 7.571, 19.555], [7.346, 2.266, 20.065], [4.383, 2.171, 17.379], [1.792, 1.931, 12.791], [8.233, 0.041, 16.482], [5.321, 5.894, 17.575], [2.664, 10.232, 13.306], [2.979, 9.571, 14.686]]}, "structure_after_r2SCAN": {"cell_angstrom": [10.5, 10.5, 31.0], "elements": "Si Si O O O O Si Si O Si Si Si O O Si O O O O O Si Si Si O Si Si O O Si Si O Si O O O O O Si Si O O O O O O O O O O O Si O Si O O O Si O O O Si O O O O O O O O Si Si O O O O O Hf Hf Hf O O O Hf O O O O O Hf O Hf O Hf O O O O Hf O O Hf O Hf Hf Hf O O Hf Hf O Hf O O O O O Hf O O O O O Hf Hf Hf O Hf O Hf O O O O O O Hf O O O O O Hf O Hf O O O O O O W O P W O O O O O O O O O O W P O W O O P O O P", "tags": "111011101000100000101010100111110001000011100110010010100101111001100101112111111212122221212121122212221112112222121112212121122211112222221121111111111111111111111111111111", "positions_angstrom": [[1.603, 0.42, 12.346], [8.082, 1.063, 9.405], [2.09, 5.799, 9.806], [2.651, 1.291, 7.427], [3.787, 8.344, 14.089], [8.192, 9.426, 12.429], [4.228, 8.07, 12.524], [8.625, 1.405, 6.318], [7.5, 6.657, 12.705], [2.862, 2.906, 7.358], [1.826, 6.92, 8.711], [10.411, 3.842, 6.268], [3.802, 6.548, 12.365], [6.499, 3.457, 7.591], [7.624, 4.631, 7.635], [4.256, 3.054, 6.436], [7.015, 5.874, 6.811], [8.949, 10.359, 5.895], [5.769, 8.496, 12.428], [7.37, 8.236, 5.77], [9.142, 0.218, 12.15], [3.783, 0.12, 7.465], [2.698, 4.349, 10.162], [3.461, 9.398, 6.434], [7.28, 8.14, 12.008], [7.291, 8.768, 8.976], [8.755, 1.414, 7.961], [7.949, 4.111, 13.561], [9.103, 3.25, 12.795], [7.708, 3.865, 10.385], [8.773, 9.637, 17.865], [4.011, 4.992, 12.634], [2.096, 7.242, 5.565], [6.136, 8.044, 8.086], [7.091, 1.838, 5.832], [2.708, 4.335, 13.37], [9.135, 4.276, 7.181], [0.604, 6.722, 6.052], [6.324, 7.329, 6.622], [3.176, 3.6, 8.816], [4.192, -0.053, 15.349], [0.14, 10.297, 12.582], [7.278, 2.371, 9.924], [7.843, 4.937, 9.199], [9.776, 2.42, 5.686], [7.446, 7.997, 10.389], [1.634, 8.379, 9.439], [1.421, 3.504, 6.851], [3.222, 7.095, 7.887], [9.08, 3.679, 11.226], [3.409, 7.758, 6.409], [8.639, 8.682, 8.017], [6.901, 5.132, 12.841], [4.869, 7.239, 5.9], [3.541, 8.752, 11.254], [10.0, 7.893, 5.787], [8.78, 8.806, 6.368], [1.988, 0.19, 10.788], [7.026, 10.352, 9.224], [6.639, 4.541, 11.362], [1.503, 3.488, 12.662], [3.152, 4.599, 17.114], [1.5, 3.721, 11.052], [5.224, 0.85, 7.24], [3.758, 9.966, 8.926], [0.05, 3.75, 13.339], [3.999, 4.354, 11.133], [0.204, 5.249, 5.431], [0.657, 6.54, 7.669], [2.721, 9.437, 10.061], [5.748, 2.313, 6.719], [9.133, 0.585, 10.549], [8.933, 1.226, 19.728], [1.54, 6.042, 18.437], [7.896, 2.452, 25.67], [8.751, 2.397, 21.897], [7.437, 5.835, 20.017], [4.76, 4.201, 21.574], [4.978, 7.715, 21.487], [6.316, 0.722, 20.126], [3.636, 2.461, 21.882], [2.646, 5.956, 25.664], [10.081, 7.68, 21.511], [10.337, 2.455, 25.613], [3.653, 7.393, 19.662], [7.898, 5.95, 25.665], [2.639, 9.456, 25.667], [10.291, 7.707, 23.656], [9.042, 7.704, 25.242], [8.855, 5.854, 15.472], [6.455, 9.452, 24.142], [0.814, 2.471, 22.04], [9.043, 0.701, 25.245], [0.924, 4.166, 20.24], [7.568, 4.198, 23.853], [10.102, 7.707, 17.109], [9.424, 9.465, 21.895], [3.789, 0.703, 25.243], [5.042, 0.702, 23.658], [7.571, 0.699, 23.857], [2.163, 2.333, 20.459], [5.042, 7.701, 23.656], [3.79, 7.704, 25.24], [3.792, 4.204, 25.244], [9.955, 0.799, 21.547], [6.07, 9.372, 22.045], [0.813, 5.901, 22.047], [1.206, 5.956, 24.137], [4.789, 3.862, 18.223], [6.247, 6.018, 21.954], [6.456, 5.95, 24.142], [7.57, 7.703, 23.855], [5.042, 4.202, 23.66], [10.293, 0.703, 23.657], [1.352, 1.998, 18.459], [10.338, 5.956, 25.61], [2.119, 5.936, 20.432], [3.458, 3.962, 19.787], [6.794, 2.812, 18.64], [2.32, 7.707, 23.848], [2.321, 0.706, 23.851], [1.218, 0.39, 20.699], [6.455, 2.449, 24.143], [5.044, 0.215, 17.093], [1.203, 9.456, 24.137], [6.218, 2.574, 21.79], [4.844, 0.598, 21.494], [10.334, 9.456, 25.612], [1.206, 2.455, 24.139], [2.644, 2.456, 25.668], [5.803, 4.654, 19.903], [3.303, 7.09, 16.994], [8.874, 6.084, 21.41], [5.406, 4.923, 13.486], [5.08, 9.452, 25.61], [9.043, 4.2, 25.24], [5.086, 2.452, 25.616], [5.088, 5.956, 25.616], [7.891, 9.452, 25.675], [2.32, 4.205, 23.853], [3.636, 5.911, 21.756], [9.923, 4.166, 21.57], [10.292, 4.201, 23.654], [2.498, 9.502, 19.756], [3.641, 9.342, 21.465], [1.926, 9.329, 15.593], [9.413, 7.976, 19.521], [1.456, 2.179, 15.687], [8.342, 4.021, 20.202], [1.387, 7.91, 20.692], [9.798, 5.84, 16.856], [7.042, 0.526, 16.818], [2.331, 5.888, 17.115], [4.916, 7.507, 18.086], [1.206, 5.881, 16.068], [9.429, 1.182, 16.699], [8.815, 1.64, 12.927], [5.871, 8.529, 17.027], [8.652, 9.718, 15.282], [8.585, 5.806, 18.197], [3.979, 9.433, 18.271], [0.751, 9.421, 18.482], [10.212, 3.947, 17.079], [3.533, 0.856, 19.923], [0.395, 2.272, 17.0], [9.952, 8.688, 18.286], [6.127, 7.521, 19.646], [7.462, 2.19, 20.174], [4.561, 2.064, 17.46], [1.741, 1.927, 12.799], [8.42, -0.051, 16.514], [5.456, 5.827, 17.673], [2.706, 10.282, 13.34], [3.048, 9.593, 14.698]]}, "run_times": ["melt and quench of 2 cells with the learned potential PET-MAD, 64 runs (174 atoms): 2,220 to 6,675 s each on 4 vCPUs (AMD EPYC, Intel Xeon).", "r²SCAN relaxation, 128 runs (174 atoms): 137 to 687 s each on 16 vCPUs (AMD EPYC, Intel Xeon).", "HSE06 single point, 4 runs (174 atoms): 412 to 804 s each on 16 vCPUs (AMD EPYC, Intel Xeon)."]}